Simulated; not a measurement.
{"formula": "BaRuO3", "space_group": "Cm", "property": "relaxed structure and ground state", "method": {"name": "r²SCAN0", "program": "dft", "in_general": "The crystal is relaxed with density functional theory in a plane-wave PAW code, using r²SCAN0, a hybrid of r²SCAN with a quarter of exact exchange, with spin. DFT starts from a learned potential's guess (PET-MAD or PET-OMat) where that lies near the starting structure, and from the starting structure too where the guess goes far. A few collinear magnetic orders are tried wherever a moment survives, and the relaxation keeps the starting symmetry unless such an order lowers it. All this is at 0 K, for perfectly ordered crystals, without zero-point energy, spin–orbit coupling, a Hubbard U or long-range dispersion forces. Here r²SCAN relaxes each crystal first and searches its magnetic orders. r²SCAN0 then relaxes it again on a coarser k-mesh, and its energy is corrected to the usual mesh by the change that r²SCAN shows between the two. In HSE06, where we tested it, that leaves an error of about 2 meV per atom in an insulator, and up to 20 in a metal. Where both functionals give a crystal no moments and a gap of over 0.15 eV, and r²SCAN shows that the coarser mesh displaces its structure, that is corrected in the same way."}, "caution": "Some of these results are doubtful; see the notes after them.", "structure": {"cell": {"a": 9.901, "b": 5.773, "c": 7.97, "beta": 114.15}, "sites": [["Ba", "2a", 0, 0, 0], ["Ba", "2a", 0.2145, 0, 0.6593], ["Ba", "2a", 0.4321, 0, 0.3115], ["Ru", "2a", 0.5988, 0, 0.8043], ["Ru", "2a", 0.7199, 0, 0.1575], ["Ru", "2a", 0.8291, 0, 0.509], ["O", "2a", 0.5114, 0, 0.9877], ["O", "2a", 0.6965, 0, 0.6449], ["O", "2a", 0.9258, 0, 0.3305], ["O", "4b", 0.1966, 0.2717, 0.3336], ["O", "4b", 0.2353, 0.2685, 0.9781], ["O", "4b", 0.4578, 0.2569, 0.6646]], "relaxed_in": "r²SCAN0", "starting_structure": "a calculated one from the Materials Project", "before_relaxation": {"space_group": "R-3m", "cell": {"a": 5.795, "c": 21.589}, "sites": [["Ba", "3a", 0, 0, 0], ["Ba", "6c", 0, 0, 0.2179], ["Ru", "3b", 0, 0, 0.5], ["Ru", "6c", 0, 0, 0.3831], ["O", "9e", 0.5, 0, 0], ["O", "18h", 0.156, 0.844, 0.5585]]}}, "values": {"volume_Å3_per_atom": 13.86, "density_g_per_cm3": 6.86, "formation_energy_eV_per_atom": -2.083, "band_gap_eV": 1.61, "least_direct_gap_eV": 2.13, "magnetic_order": "ferrimagnetic", "net_spin_moment_μB_per_formula_unit": 0.67, "largest_atomic_spin_moment_μB": 1.13}, "notes_on_the_results": {"notes": ["Relaxed BaRuO₃: space group Cm, 15 atoms in the primitive cell, 13.86 Å³ per atom, 6.86 g/cm³", "The crystal began in space group R-3m with 15 atoms in the primitive cell, and lost some of that symmetry.", "Neighbours: Ba1 and Ba2 have 12 O at 2.82 to 3.17 Å. Ba3 has 12 O at 2.87 to 3.10 Å [BaO₁₂ anticuboctahedron]. Ru1, Ru2 and Ru3 have 6 O at 1.89 to 2.03 Å [RuO₆ octahedron, angles 82 to 98°]. O1, O3, O4 and O5 have 2 Ru at 1.94 to 2.01 Å (80 to 82° apart) and 4 Ba at 2.86 to 3.03 Å. O2 and O6 have 2 Ru at 1.89 to 2.03 Å (171 to 174° apart) and 4 Ba at 2.82 to 3.17 Å. The shortest Ru–Ru distance is 2.56 Å, Ba–Ru 3.47 Å and Ba–Ba 3.97 Å.", "Formation energy: −2.083 eV per atom, from bcc Ba (space group Im-3m), hcp Ru (space group P6_3/mmc) and O₂ molecules.", "Magnetism: undecided, since the states that were compared may fill their orbitals differently. The results here are for the one that ends lowest, which is ferrimagnetic, with a net moment of 0.67 μB per formula unit (μ₀M = 0.112 T). That doubt is from r²SCAN's search. Spins are opposed in all of the Ru2–Ru3 pairs at 2.56 Å and in all of the Ru1–Ru2 pairs at 2.57 Å. The pairs that O bridges at over 140° are Ru–O–Ru at 3.89 Å (171°) and 3.98 Å (174°), all parallel. The moments within atomic spheres, whose radii are about 0.4 of each atom's shortest bond and so grow with it, are Ru2 −1.06, Ru3 1.13, Ru1 1.06, O6 0.16, O2 0.24, O4 0.04, O1 −0.04, O3 −0.12 μB. This order is the lowest that a search in r²SCAN found from 21 collinear starts. r²SCAN0 didn't give both parallel and opposed spins in states that can be compared, so no energy between orders is given.", "The d or f electrons can settle in several states. Started from orbitals that a U had ordered, they end 23 meV per atom lower than from the usual start, before r²SCAN0 moves any atom, and that state is given. The U itself isn't in the result.", "r²SCAN0 began from r²SCAN's result, and ran on a coarser k-mesh. r²SCAN makes this crystal a metal, unlike r²SCAN0, so it can't correct the energy for that mesh, which may leave it off by a few meV per atom.", "r²SCAN had relaxed the crystal to 13.81 Å³ per atom.", "Band gap (r²SCAN0): 1.61 eV, indirect, from the zone-boundary point k = (1, 0, −0.5) to a point near k = (0.01, 0, −0.46). Both edges belong to the minority spin. The least direct gap within one spin is 2.13 eV, at a point near k = (0.01, 0.36, −0.47). Here k is in the reciprocal axes of the conventional cell. On this structure r²SCAN has no gap."]}, "run_times": {"this_calculation": ["r²SCAN single point, 22 runs: from 10 s (15 atoms, 100 k-points, spin-polarised, light settings) to 69 s (15 atoms, 500 k-points, spin-polarised) on 4 vCPUs, summing to 9.4 min.", "r²SCAN single point, 17 runs (spin-polarised): from 7 s (15 atoms, 108 k-points, light settings) to 62 s (15 atoms, 500 k-points) on 16 vCPUs, summing to 5.8 min.", "r²SCAN relaxation, 2 runs (15 atoms, spin-polarised): 27 s (196 k-points, 6 steps) and 2.5 min (96 k-points, 15 steps) on 4 vCPUs (AMD EPYC 9R45).", "r²SCAN relaxation, 4 runs (spin-polarised): from 4 s (15 atoms, 486 k-points, 2 steps) to 5 s (30 atoms, 108 k-points, 6 steps) on one H100 GPU, summing to 20 s.", "r²SCAN relaxation, 2 runs (15 atoms, spin-polarised): 18 s (108 k-points, 6 steps) and 26 s (196 k-points, 5 steps) on 16 vCPUs (AMD EPYC).", "r²SCAN single point (30 atoms, 50 k-points, spin-polarised, light settings): 25 s on 4 vCPUs (AMD EPYC 9R45).", "r²SCAN+U single point, 5 runs (15 atoms, spin-polarised): from 18 s (50 k-points) to 3.1 min (108 k-points, light settings) on 4 vCPUs (AMD EPYC), summing to 6.3 min.", "r²SCAN+U single point, 3 runs (30 atoms, spin-polarised, light settings): from 34 s (49 k-points) to 4.8 min (54 k-points) on 16 vCPUs (AMD EPYC), summing to 6.8 min.", "r²SCAN+U search for the lowest filling of the orbitals, 2 runs (15 atoms, 16 k-points, spin-polarised, light settings): 2.6 to 4.0 min each on 4 vCPUs (AMD EPYC).", "r²SCAN+U single point, 11 runs (15 atoms): from 8 s (108 k-points, light settings) to 2.1 min (108 k-points, spin-polarised, light settings) on 4 vCPUs (AMD EPYC), summing to 7.5 min.", "r²SCAN+U single point, 6 runs (spin-polarised): from 28 s (30 atoms, 49 k-points, light settings) to 3.0 min (15 atoms, 196 k-points) on 16 vCPUs, summing to 8.4 min.", "r²SCAN0 single point, 5 runs (15 atoms, 108 k-points, spin-polarised): 4.4 to 38 min each on 16 vCPUs, summing to 93 min.", "PBEsol+U single point, 15 runs (15 atoms, spin-polarised): from 5 s (15 k-points) to 27 s (16 k-points) on 4 vCPUs, summing to 3.1 min.", "PBEsol+U search for the lowest filling of the orbitals, 4 runs (15 atoms, spin-polarised, light settings): from 50 s to 4.2 min (both of those: 15 k-points) on 4 vCPUs (AMD EPYC), summing to 10 min.", "PBEsol+U single point (15 atoms, 16 k-points, spin-polarised): 17 s on 4 vCPUs (AMD EPYC).", "r²SCAN0 single point, unfinished (15 atoms, 108 k-points, spin-polarised): 5.0 h on 16 vCPUs (AMD EPYC).", "r²SCAN0 single point, with its SCF unconverged, 2 runs (15 atoms, 108 k-points, spin-polarised): 97 s to 3.1 min each on 16 vCPUs (AMD EPYC).", "r²SCAN0 single point, 2 runs (15 atoms, spin-polarised): 86 s (75 k-points) and 6.1 min (108 k-points) on 16 vCPUs (AMD EPYC).", "r²SCAN0 relaxation, 3 runs (15 atoms, 108 k-points, spin-polarised): from 26 min (7 steps) to 2.3 h (15 steps) on 16 vCPUs (Intel Xeon), summing to 4.8 h.", "r²SCAN0 relaxation (15 atoms, 108 k-points, spin-polarised, 31 steps): 67 min on 16 vCPUs (Intel Xeon).", "r²SCAN single point with band energies, 2 runs (15 atoms, 486 k-points, spin-polarised): 91 s (bands at 300 k-points) and 2.0 min (bands at 51 k-points) on 16 vCPUs.", "r²SCAN0 single point with band energies, 2 runs (15 atoms, 75 k-points, spin-polarised): 2.1 min (bands at 8 k-points) and 2.3 min (bands at 2 k-points) on 16 vCPUs (AMD EPYC).", "Together these used 215 vCPU-hours and 20 s of an H100."]}}